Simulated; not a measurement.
{"formula": "TiTaN2", "space_group": "P4/mmm", "property": "barrier to an atom's migration", "of": {"atom": "N", "mechanism": "interstitial", "path": "the easiest"}, "method": {"name": "a search for hops in the learned potential PET-MAD, which gave no path to be calculated in r²SCAN", "program": "UPET 0.3.1 and ASE 3.30", "known_error": "For self-interstitials in our tests, plain r²SCAN was within 0.06 eV of the measured barrier in four pure metals, and 0.8 eV above it in platinum."}, "notes": ["Within one search, any second potential only recalculates the energies, with no atom moved, and its figures aren't given here.", "The values leave out spin–orbit coupling."], "structure": {"cell": {"a": 3.061, "c": 4.31}, "sites": [["Ti", "1a", 0, 0, 0], ["Ta", "1d", 0.5, 0.5, 0.5], ["N", "1b", 0, 0, 0.5], ["N", "1c", 0.5, 0.5, 0]], "relaxed_in": "r²SCAN", "starting_structure": "an ordered model of a disordered alloy, made by putting other elements into a structure from the Materials Project or the Crystallography Open Database and relaxing it with the learned potential PET-OMat"}, "values": {"barrier_eV": null}, "ground_state": {"method": "r²SCAN", "program": "dft", "energy_above_hull_meV_per_atom": 154, "magnetic_order": "none"}, "notes_on_the_results": {"notes": ["No barrier is given, since the perfect crystal is unstable in the learned potential PET-MAD: relaxed from small random shifts, its atoms end up to 0.1 Å from their sites, and its energy falls by 20 meV per atom, which is too far for the search to follow hops between those sites. That rests on structures that the potential relaxed and DFT didn't."]}, "run_times": {"this_property": ["The learned potential PET-MAD, relaxations and nudged elastic bands for an interstitial's hops, unfinished (65 atoms): 33 s on 16 vCPUs (Intel Xeon)."]}}